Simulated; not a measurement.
{"formula": "CsCrPuO6", "space_group": "Imma", "property": "relaxed structure and formation energy", "method": {"name": "r²SCAN+U (U = 1 eV on Cr and 1 eV on Pu)", "program": "dft", "known_error": "On 18 oxides and halides of Np and Pu in our tests, each left out of the fit of its elements' energies, it missed measured formation enthalpies by 0.04 eV per atom on average, but, partly against estimated enthalpies, it put some halides 0.05 to 0.27 too low."}, "notes": ["A learned potential took the relaxation's first steps, and DFT finished it. No distortion of lower symmetry was looked for, except any that an order of spins or orbitals brings, so the crystal may be unstable against one.", "The values with spin–orbit coupling rest on a further run, with no atom moved and the spins started along c. All the others leave it out.", "The hull is built from a list of measured and predicted phases of these elements, in the same method. Most of those were relaxed by a learned potential and then loosely by DFT, which in a few left the potential's cell as it was.", "The energies of the metals with a U, and of O₂, F₂ and Cl₂, each have a shift that is fitted to measured formation enthalpies.", "The density takes Pu's mass number as 244.", "A label such as O1 counts that element's sites, in the structure's order.", "The formation energy is relative to bcc Cs, Cr's fitted energy, Pu's fitted energy and O₂'s fitted energy.", "Our list of phases has no other structure of this formula, so none was compared.", "The moments on plutonium are the spins alone, without the orbital moment, which opposes the spin and is usually as large or larger. The real moments on plutonium, and their order, may be quite different, or they may vanish.", "Plutonium has no stable isotope, so this crystal is radioactive.", "The formation energy isn't corrected for spin–orbit coupling.", "r²SCAN+U can choose the wrong magnetic order, or give one to a crystal that really has none."], "caution": "Some of these results are doubtful; see the notes after them.", "values": {"formation_energy_eV_per_atom": -2.178, "energy_above_hull_meV_per_atom": 219, "band_gap_eV": 0.0, "states_at_fermi_level_per_eV_per_atom": 0.07, "unenhanced_sommerfeld_coefficient_mJ_per_K2_per_mol_of_atoms": 0.18, "density_g_per_cm3": 6.29, "volume_Å3_per_atom": 15.41, "magnetic_order": "ferromagnetic", "kind_of_order_is_decided_in_this_method": true, "net_moment_μB_per_formula_unit": 3.0, "band_gap_with_spin_orbit_eV": 0.0, "states_at_fermi_level_with_spin_orbit_per_eV_per_atom": 0.08, "dimensions_of_bonding": 3, "is_polar": false, "nearest_neighbours_Å": {"Cr–O": 1.79, "Pu–O": 1.95, "Cs–O": 3.15}, "neighbours": {"Cs": "12 O at 3.15 to 3.49 Å [6 more O at 3.94 to 4.00 Å]", "Cr": "6 O (2 at 1.79 and 4 at 1.95 Å) [CrO₆ octahedron]", "Pu": "6 O (4 at 1.95 and 2 at 2.11 Å) [PuO₆ octahedron]", "O1": "2 Cr at 1.79 Å (151° apart) and 1 Cs at 3.29 Å", "O2": "2 Pu at 2.11 Å (133° apart) and 3 Cs (1 at 3.15 and 2 at 3.49 Å)", "O3": "1 Cr at 1.95 Å, 1 Pu at 1.95 Å and 2 Cs at 3.24 and 3.48 Å"}, "shortest_distances_of_other_pairs_Å": {"Cr–Cr": 3.47, "Cr–Pu": 3.66, "Pu–Pu": 3.88}, "lowest_mixture_of_other_formulas": [{"formula": "Cs2Cr2O7", "space_group": "C2/c", "share_of_atoms": 0.611, "formation_energy_eV_per_atom": -1.953, "structure_is_by_analogy": true}, {"formula": "PuO2", "space_group": "Fm-3m", "share_of_atoms": 0.333, "formation_energy_eV_per_atom": -3.613, "structure_is_from": "the Materials Project"}, {"formula": "O2", "share_of_atoms": 0.056}], "energy_above_that_mixture_meV_per_atom": 219}, "structure": {"cell": {"a": 6.944, "b": 7.761, "c": 10.293}, "sites": [["Cs", "4e", 0, 0.25, 0.6131], ["Cr", "4c", 0.25, 0.25, 0.25], ["Pu", "4a", 0, 0, 0], ["O", "4e", 0, 0.25, 0.2937], ["O", "4e", 0, 0.25, 0.9187], ["O", "16j", 0.2008, 0.0701, 0.1218]], "relaxed_in": "r²SCAN+U (U = 1 eV on Cr and 1 eV on Pu)", "before_relaxation": {"source": "a calculated one from the Alexandria database", "space_group": "Imma", "cell": {"a": 7.083, "b": 7.836, "c": 10.486}, "sites": [["Cs", "4e", 0, 0.25, 0.6162], ["Cr", "4c", 0.25, 0.25, 0.25], ["Pu", "4a", 0, 0, 0], ["O", "4e", 0, 0.25, 0.2947], ["O", "4e", 0, 0.25, 0.922], ["O", "16j", 0.1979, 0.0685, 0.1217]]}}, "notes_on_the_results": {"notes": ["The states at the Fermi level are averaged over about 0.1 eV. Its bands overlap so little that this average may be what gives it most of them, so they and the Sommerfeld coefficient are only rough.", "Through its 6 O, Cr shares corners with 2 Cr (Cr–O–Cr 151°) and 4 Pu. Through its 6 O, Pu shares corners with 4 Cr and 2 Pu (Pu–O–Pu 133°). That count leaves out Cs.", "Occupations of the d and f shells' natural orbitals, out of 1 for each spin, with U = 1 eV on Cr and 1 eV on Pu: Cr, majority 0.95, 0.75, 0.74, 0.39, 0.35 and minority 0.32, 0.29, 0.17, 0.16, 0.11; Pu, majority 0.99, 0.57, 0.56, 0.43, 0.32, 0.26, 0.21 and minority 0.37, 0.35, 0.25, 0.20, 0.18, 0.16, 0.00. These 5f orbitals are found without spin–orbit coupling, which would mix them, so the real states are combinations of them.", "The electrons with a U may settle in several states, and this is the lowest that a search found in this cell.", "Any gap is under 0.05 eV, as the valence and conduction bands touch or nearly do.", "With spin–orbit coupling any gap is at most 0.01 eV.", "The crystal comes out as a metal with its U, which suits insulators: a U favours moments, and an order of charges or orbitals that would open a gap can be missed."]}, "run_times": {"relaxation_and_ground_state": ["The learned potential PET-OMat, first guess at the structure, which DFT may not use (18 atoms): 11 s on 4 vCPUs (Intel Xeon).", "r²SCAN+U single point, 16 runs (18 atoms): from 31 s (3×3×3 k-mesh, spin-polarised, light settings) to 1.7 min (45 k-points, spin-polarised) on 4 vCPUs (Intel Xeon), summing to 20 min.", "r²SCAN+U single point, 19 runs (spin-polarised): from 18 s (18 atoms, 96 k-points, light settings) to 5.5 min (36 atoms, 192 k-points) on 16 vCPUs (Intel Xeon), summing to 23 min.", "r²SCAN+U search for the lowest filling of the orbitals, 2 runs (18 atoms, 16 k-points, spin-polarised, light settings): 30 s to 3.4 min each on 4 vCPUs (Intel Xeon).", "r²SCAN+U relaxation, 7 runs: from 68 s (18 atoms, 144 k-points, spin-polarised, 2 steps) to 11 min (36 atoms, 36 k-points, spin-polarised, 7 steps) on 16 vCPUs, summing to 33 min.", "r²SCAN+U single point with band energies, 4 runs (18 atoms, 384 k-points, spin-polarised): from 72 s (bands at 15 k-points) to 2.6 min (bands at 154 k-points) on 16 vCPUs (Intel Xeon), summing to 6.9 min.", "r²SCAN+U single point with density of states (18 atoms, 75 k-points, 600-point k-mesh for the density of states, spin-polarised): 46 s on 16 vCPUs (Intel Xeon).", "r²SCAN+U+SOC single point with density of states (18 atoms, 75 k-points, 600-point k-mesh for the density of states): 5.7 min on 16 vCPUs (Intel Xeon).", "r²SCAN+U+SOC single point with band energies (18 atoms, 75 k-points, bands at 15 k-points): 4.5 min on 16 vCPUs (Intel Xeon).", "Together these used 21 vCPU-hours."]}}